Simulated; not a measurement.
{"formula": "La3Ir2O", "space_group": "C2/c", "property": "electric field gradients and quadrupole couplings", "method": {"name": "r²SCAN", "program": "dft", "known_error": "These runs use's own PAW data, which differ from the ground state's."}, "notes": ["The gradients are for atoms at rest. Vzz is the tensor's principal value of largest size. A coupling is the size of eQVzz/h, for the isotope's tabulated quadrupole moment Q (Stone, IAEA, INDC(NDS)-0833, 2021). A site's number counts its element's sites in the structure's order.", "Spin–orbit coupling is left out, which can move the gradients at and beside Ir. In our tests it moved some heavy elements' by next to nothing, and Bi's in Bi₂Se₃ by over half."], "caution": "Some of these results are doubtful; see the notes after them.", "values": {"sites": {"La1": {"Vzz_1e21_V_per_m2": -5.98, "asymmetry": 0.48, "isotope": "139La", "quadrupole_coupling_size_MHz": 29.8, "highest_NQR_line_MHz": 6.23}, "La2": {"Vzz_1e21_V_per_m2": -17.2, "asymmetry": 0.55, "isotope": "139La", "quadrupole_coupling_size_MHz": 85.9, "highest_NQR_line_MHz": 17.8}, "Ir": {"Vzz_1e21_V_per_m2": -33.2, "asymmetry": 0.26, "Vzz_axis": "at 14° to its shortest bond (to Ir)", "isotope": "191Ir", "quadrupole_coupling_size_MHz": 655, "highest_NQR_line_MHz": 331}, "O": {"Vzz_1e21_V_per_m2": 2.93, "asymmetry": 0.33, "isotope": "17O", "quadrupole_coupling_size_MHz": 1.81, "highest_NQR_line_MHz": 0.532}}}, "structure": {"cell": {"a": 11.905, "b": 6.365, "c": 7.71, "beta": 102.29}, "sites": [["La", "4e", 0, 0.0783, 0.25], ["La", "8f", 0.1552, 0.4085, 0.6495], ["Ir", "8f", 0.18, 0.0986, 0.0313], ["O", "4e", 0, 0.4447, 0.25]], "relaxed_in": "r²SCAN", "starting_structure": "a calculated one from the Alexandria database"}, "ground_state": {"method": "r²SCAN", "program": "dft", "energy_above_hull_meV_per_atom": 104, "magnetic_order": "none"}, "notes_on_the_results": {"notes": ["By Löwdin's projections in the DFT code, Ir's d orbitals hold 8.17 electrons, and dxy + dx²−y² − (dxz + dyz)/2 − dz² is +0.09, with z along the axis of Vzz. These counts move charge from anions to cations, so they compare only between sites with like neighbours, and to about 0.03 electron. A positive imbalance makes Vzz more positive, but uneven p orbitals, which aren't counted, often outweigh it.", "The gradient at Ir is less sure than the known error says.", "At La1, La2 and O, a coarser mesh of k-points may change the gradient by up to a quarter, or by 0.04 × 10²¹ V/m² where it is small."]}, "run_times": {"this_property": ["r²SCAN single point with electric field gradients (12 atoms, 700 k-points): 2.1 min on 4 vCPUs (Intel Xeon).", "r²SCAN single point with electric field gradients on a coarser k-mesh as a check (12 atoms, 384 k-points): 90 s on 4 vCPUs (Intel Xeon).", "r²SCAN single point (12 atoms, 384 k-points): 24 s on 16 vCPUs (AMD EPYC).", "Together these used 21 vCPU-minutes."]}}